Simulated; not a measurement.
{"formula": "SrInSi", "space_group": "C2/m", "property": "orbital make-up of the electronic states", "method": {"name": "r²SCAN, with Löwdin's projections of the states", "program": "our DFT code", "known_error": "In our tests on 61 crystals, our DFT code and VASP agreed within 0.05 eV on a centre and 1 point on a share nine times in ten, but another choice of orbitals often changes a share by 10 to 60% of itself, and typically moves a centre by 0.1 eV, or by 0.3 for an early metal's d and 0.7 for a metal's p."}, "notes": ["Our DFT code projects the states on free atoms' orbitals, made orthogonal by Löwdin's method, and our own script averages over energy, so counts and shares are approximate.", "A shell's centre is the mean energy of the middle 80% of its filled states, over all its element's atoms, and its marks are the means around their 10% and 90% points. Its count includes its share of the bonds, so a formally empty shell has one too.", "Energies are from the Fermi level, and states are counted down to −17 eV. A shell may have gaps between its marks, so its centre is a mean and needn't be a level. Weight in a distant band can pull a mark far out, and the centre too.", "Densities of states are of both spins, and are converged to about 5%, except beside narrow peaks and in dips. Those at the Fermi level are averaged over about 0.1 eV, so beside a steep edge they take in its tail.", "The rest of the states lies in shells that aren't named, such as most elements' outer s, or in no orbital, as between the atoms. Most metals' empty p shells aren't projected on, so their neighbours' counts and shares take in part of that weight.", "The empty d shell of Sr is projected on for the shares, and not for the counts.", "The d shell of Sr is wide enough to take in part of the neighbours' states, so its weight at the Fermi level can be too high.", "These states are calculated without spin–orbit coupling, which would split In 5p."], "values": {"filled_shells": {"In 5s": {"electrons_per_atom": 1.2, "centre_eV": -6.06, "lower_mark_eV": -8.3, "upper_mark_eV": -2.1}, "In 5p": {"electrons_per_atom": 2.4, "centre_eV": -2.68, "lower_mark_eV": -6.8, "upper_mark_eV": -0.5}, "Si 3p": {"electrons_per_atom": 3.3, "centre_eV": -3.28, "lower_mark_eV": -7.3, "upper_mark_eV": -0.9}}, "states_at_the_fermi_level_per_eV_per_atom": 0.34, "mean_states_per_eV_per_atom_in_ranges_from_the_fermi_level": {"−1.5 to 0 eV": 0.37, "−0.3 to 0 eV": 0.38, "0 to 0.3 eV": 0.33, "0 to 1.5 eV": 0.43}, "shares_at_the_fermi_level_percent": {"Sr 4d": 36, "In 5p": 31, "Si 3p": 20, "In 5s": 5, "the rest": 9}, "states_at_the_fermi_level_per_eV_per_atom_of_its_element": {"Sr 4d": 0.37, "In 5s": 0.05, "In 5p": 0.31, "Si 3p": 0.2}}, "structure": {"cell": {"a": 16.409, "b": 4.951, "c": 4.011, "beta": 104.03}, "sites": [["Sr", "4i", 0.1077, 0, 0.3536], ["In", "4i", 0.2932, 0, 0.0855], ["Si", "4i", 0.4588, 0, 0.2098]], "relaxed_in": "r²SCAN", "starting_structure": "a calculated one from the Alexandria database"}, "ground_state": {"method": "r²SCAN", "program": "our DFT code", "energy_above_hull_meV_per_atom": 54, "magnetic_order": "none"}, "notes_on_the_results": {"notes": ["Within 1.5 eV of the Fermi level the density of states, per eV and atom and averaged over about 0.1 eV, is highest (0.61) at +1.45 eV. Within 1.5 eV of the Fermi level it is lowest (0.27) at −1.35 eV."]}, "run_times": {"this_property": ["Our DFT code, r²SCAN single point with density of states, 2 runs (6 atoms, 576 k-points, 3,332-point k-mesh for the density of states): 19 to 27 s each on 16 vCPUs (AMD EPYC).", "Of these, the runs added for the analysis of the shells (methods run: r²SCAN) used 5.1 vCPU-minutes.", "Of these, the runs added for the analysis of the Fermi level (methods run: r²SCAN) used 7.2 vCPU-minutes.", "A calculation may also rest on runs that weren't added for it."]}}